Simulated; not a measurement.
{"formula": "Li2TeO3", "space_group": "C2/c", "property": "large polarons", "method": {"name": "r²SCAN+rVV10, by Fröhlich's model and Feynman's solution of it, from the band masses, the Born charges and the vibrations at Γ, with the response to a field in r²SCAN", "program": "dft", "known_error": "In our tests on six simple semiconductors and halides, the electrons' coupling lay within 20% of the value that follows from measurements in five (listed by Devreese, arXiv:cond-mat/0004497) and was half of it in CuCl (whose measured phonon we took from memory), and holes, edges of d or f bands and compounds of Pb, Bi or Po weren't tested."}, "notes": ["Spin–orbit coupling is left out. Where an edge is made of the levels of Te, other than s levels, it can change that carrier's mass severalfold, and the other values change with the mass.", "Masses are in electron masses, at the polar phonons' energy from each band edge, and α is the Fröhlich coupling. The model leaves out short-range forces, which can trap a carrier whatever its α.", "Here k is in the reciprocal vectors of the cell that is given.", "The remaining notes are on the crystal's structure and ground state.", "The gap in r²SCAN+rVV10 is typically 20 to 30% too narrow, by our tests."], "values": {"electron_frohlich_coupling": 3.31, "electron_polaron_binding_meV": 249, "electron_polaron_mass_m_e": 5.6, "hole_frohlich_coupling": 4.64, "hole_polaron_binding_meV": 361, "hole_polaron_mass_m_e": null, "mean_longitudinal_polar_phonon_meV": 73}, "structure": {"cell": {"a": 4.993, "b": 9.501, "c": 13.363, "beta": 95.75}, "sites": [["Li", "8f", 0.2081, 0.2536, 0.3196], ["Li", "8f", 0.2087, 0.0616, 0.8168], ["Te", "8f", 0.2428, 0.4032, 0.9137], ["O", "8f", 0.1321, 0.4054, 0.6076], ["O", "8f", 0.1789, 0.053, 0.6687], ["O", "8f", 0.1824, 0.2449, 0.1712]], "relaxed_in": "r²SCAN+rVV10", "starting_structure": "a calculated one from the Materials Project"}, "ground_state": {"method": "r²SCAN+rVV10", "program": "dft", "energy_above_hull_meV_per_atom": 0, "magnetic_order": "none"}, "notes_on_the_results": {"notes": ["ε∞ is 3.16 and ε₀ is 5.91, and 1/ε∞ − 1/ε₀, as a mean over directions, is 0.147. The longitudinal polar modes that screen most lie between 38 and 101 meV.", "Electrons, at the zone-boundary point k = (0.5, 0.5, −0.5): the conductivity mass is 2.1, and α uses ⟨√m⟩² = 2.5. Summed over the polar modes, α is 3.31, and with a mean phonon of 72 meV the length √(ħ/2mω) is 4.6 Å. The polaron is bound by 249 meV, and its mass is 5.6. With the band's anisotropy, the coupling adds to the polaron's mass, to first order, as α = 4.27 would in a round band. By direction and band, the masses run from about 1.1 to 23 or more, so one mass stands for them only roughly. So heavy a carrier, with so short a length, may really be a small polaron, which this model doesn't describe.", "Holes, at Γ: the conductivity mass is 5.0, and α uses ⟨√m⟩² = 5.1, over 2 bands. Summed over the polar modes, α is 4.64, and with a mean phonon of 73 meV the length √(ħ/2mω) is 3.2 Å. The polaron is bound by 361 meV, and its mass is 19. With the band's anisotropy, the coupling adds to the polaron's mass, to first order, as α = 5.23 would in a round band. The bands' mixing, which is left out, would make the polaron heavier. By direction and band, the masses run from about 2.6 to 22 or more, so one mass stands for them only roughly. So heavy a carrier, with so short a length, may really be a small polaron, which this model doesn't describe. The band is no ellipsoid, and by a rough estimate its warping could change the polaron's mass by over a fifth. So the polaron's mass counts as no value.", "Each band within 0.12 eV of an edge is calculated out to 0.4 Å⁻¹ from it, and interpolated smoothly between the calculated directions. The conductivity mass is from the carriers' mean squared speed in those bands, by Boltzmann's weights. Their kT is set to two fifths of the phonons' energy, so that a parabolic band's current would be carried at that energy.", "For the coupling and the range of masses, a band is taken as a parabola in each direction, which understates α and the polaron's mass where it flattens further out. Where it doesn't reach the phonons' energy, the parabola is fitted where it comes nearest to that, and is rough. In the coupling, a split-off band counts by its Boltzmann factor at 300 K, or is left out if it's over 0.04 eV away and flat in some direction. A polaron's mass is the conductivity mass times the factor that Feynman's whole solution gives for the ellipsoid that best fits its band."]}, "run_times": {"this_property": ["r²SCAN+rVV10 finite-difference Γ-point phonons with their ground state (24 atoms, 30 k-points): 3.7 min on 16 vCPUs (Intel Xeon).", "r²SCAN DFPT permittivity and Born charges with their ground state (24 atoms, 30 k-points, further k-points of its own for the field's response): 15 s on 16 vCPUs (AMD EPYC).", "r²SCAN+rVV10 single point with band energies, 2 runs (24 atoms, 30 k-points): 8 s (bands at 105 k-points) and 18 s (bands at 189 k-points) on 16 vCPUs.", "Together these used 70 vCPU-minutes."]}}